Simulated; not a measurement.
{"property": "capture of carriers at a defect's level", "host": "silicon", "formula": "Si", "space_group": "Fd-3m", "defect": "In on a site of Si next to an interstitial O", "symbol": "In_Si–O_i", "level": "(0/-1)", "series": ["Capture at the levels of In_Si–O_i in silicon", "Capture at the (0/-1) level of In_Si in silicon, alone and with a neighbouring defect", "Capture at the (0/-1) level of O_i in silicon, alone and with a neighbouring defect"], "method": "Every value is calculated by DFT, and not measured, in our plane-wave PAW DFT code. Each is under its method's name: the screened hybrid HSE06; DD-r²SCAN, which is r²SCAN with a share of 1/ε∞ = 0.089 of unscreened exact exchange; the middle-range hybrid HISS; or plain r²SCAN, whose gap is too narrow. The cell has 216 sites, on r²SCAN's lattice, with a shifted 2×2×2 k-mesh and smooth cutoffs centred on 510 eV (HSE06 and HISS) and 540 eV (DD-r²SCAN and r²SCAN). Each charge's start came from a search of many sites, shapes and spins in r²SCAN and HSE06, on an earlier build. HSE06 relaxed those starts. To find two states that a downhill path joins, one charge's structure is then given the other charge and relaxed. Each method relaxed both states at those spins, and followed each along the line through the minima, with closed shells kept unpolarised. Lower electronic states were searched for at both minima's structures, and not at the other points. The points take a looser SCF tolerance than the default, which moved a test's energy by under 0.2 meV. Where the carrier leaves its orbital on the defect, the difference of the two curves is extended as a straight line. Levels have Kumagai and Oba's correction (Phys. Rev. B 89, 195205), and count from that method's own band edges. Cross-sections follow Alkauskas, Yan and Van de Walle (Phys. Rev. B 90, 075202), on each method's anharmonic curves. All take HSE06's electron–phonon coupling with the bands within 26 meV of the edge, uncorrected for the cell's charge, and a point charge's Sommerfeld factor at HSE06's harmonic mean mass. That analysis is by our own code. There is no spin–orbit coupling, dispersion term, vibrational entropy or narrowing of the gap by vibrations.", "lab_check": {"result": "This kind missed most of the marks that were set before it was compared with measurements. Only its levels passed. The figures are HSE06's, mostly for Si, Ge and GaN, and no gate oxide or silicon nitride was checked.", "levels": "Passed in HSE06 and DD-r²SCAN, and missed in the other two. 55 of 57 were found, and missed by 0.13 eV on average (10% of the gap), and by up to 0.67. DD-r²SCAN's missed by 0.13, HISS's by 0.18 and r²SCAN's by 0.28. Differences within a host missed by 0.14 eV, which is 90% of their mean size, though those over 0.2 eV had the right sign in 93% of pairs. The only three in oxides (Ga₂O₃ and ZnO) were all about 0.4 eV too shallow (34 to 71% of their depth). HSE06's gaps of GaN and AlN are 8% too narrow, and the other hybrids' 5 to 16% too wide. Oxides' gaps may be further off.", "relaxation_energies": "Missed. 20 were too large by 0.17 eV on average (53% of the measured mean), as an offset and not a factor, and the other hybrids' were larger still. In GaN about 0.07 eV of that comes from how the measured ones are defined. Changes within a host were good to 28%, and those over 0.1 eV had the right sign in 96% of pairs. Ten phonon energies were 37% too low, largely as they leave out the ions beyond the cell.", "light": "Missed. All 16 energies were too low, by 0.45 eV on average (17%; DD-r²SCAN's missed by 12% and HISS's by 11%) and by up to 1.3 in ZnO, though changes over 0.2 eV within a host all had the right sign. Ten widths in GaN were within 11% on average, but their order was unreliable.", "cross_sections": "Missed badly. 30 of 44 got a value. The 16 that release under three times their relaxation energy were off by a median factor of 10, and by up to 10⁵. The other 14 were off by a median factor of about 6,000, and by up to 10¹⁰ or more, nearly all too low, as were all 7 at attractive centres.", "barriers": "Missed. The cross-sections' own had a value for only 11, which missed by 0.02 eV on average, or as much as their size. Of the 16 classical barriers on the curves, 8 were under 0.1 eV, and the rest were 0.12 to 2.3 eV. So a high barrier or a small cross-section here doesn't show that the real capture is slow."}, "known_error": "A random sample, of 69 levels of 25 defects, was repeated in HSE06 in a cell about twice as large, at one k-point. In gaps over 2 eV the levels moved by 0.3% of the gap on average, the relaxation energies by 1.5% of their mean and the barriers by 5% of theirs. In narrower gaps those were 1.3%, 7% and 27%, the last mostly in a few cases. Cross-sections typically moved under twofold, but at worst by over 10⁵ (in Ge). By the later, fuller set of those repeats, about one in nine distances between the minima, and one in seven Huang–Rhys factors, moved by 10% or more. Searching 26 crossings in all coordinates changed their barriers by about 20% of their mean, and lowered 5 by over 0.1 eV. In a small cell, VASP's HSE06 repeated 172 sums of the two relaxation energies to 0.3% of their mean in the wider gaps, and to 0.5% in the narrower. In one more it ended in another electronic state, and was 55% higher. A barrier that rests on an extended curve is rough. Searching 61 defects again, with three times the random moves, found a lower state at 7 of their 183 stable charges (4%).", "definitions": "Q is the mass-weighted distance along the straight line from the higher charge's minimum (x = 0) to the lower's (x = 1). A charge's relaxation energy is its energy at the other's structure above its own minimum. Its phonon energy is from the cell's curvature along Q about that minimum, and its Huang–Rhys factor counts the phonons in its relaxation. A barrier on the curves is the least classical energy at which the two states meet, with the carrier at its band's edge. Tunnelling or a crossing off the line can make a real activation energy far lower, and a repulsive centre's field adds to it. Marcus's is (released − λ)²/4λ, for the mean relaxation energy λ, where the two are within twofold. A capture is inverted if it releases more than the final charge's relaxation energy. Light's energies are vertical ones, between the level and that band's edge. They're given where they lie in the gap and both charges keep the carrier on the defect, and don't show that it glows. A width is at half height, for a Gaussian. It takes one vibration along the line for all those in the cell, and so is narrower than they would give wherever soft and stiff ones both take part. A cross-section is for direct capture by many phonons alone, into one final structure, and is the coefficient over √(3kT/m), with the density-of-states mass. It leaves out capture through excited or hydrogen-like states, other vibrations, Auger capture and light, so a real one can be far larger. The carrier is taken to be in its band, though many oxides trap holes by themselves. A host's atom between the sites, with an empty site beside it, has sometimes just swung aside by about 1 Å, with its bonds whole. A small v is a vacancy.", "notes_with_values_in_HSE06_unless_they_name_another_method": ["Some of these results are doubtful; see the notes after them."], "band_gap_eV": {"HSE06": 1.14, "DD-r²SCAN": 1.15, "HISS": 1.42, "r²SCAN": 0.77}, "level_above_valence_band_eV": {"HSE06": 0.35, "DD-r²SCAN": 0.35, "HISS": 0.49, "r²SCAN": 0.17}, "distance_between_the_minima_u½Å": {"HSE06": 4.53, "DD-r²SCAN": 4.6, "HISS": 4.11, "r²SCAN": 4.63}, "longest_move_of_an_atom_Å": {"HSE06": 0.87, "DD-r²SCAN": 0.89, "HISS": 0.78, "r²SCAN": 0.9}, "states": [{"charge": 0, "net_spin_μB": 1, "structure_in_HSE06": "One O lies between the sites, with 2 Si at 1.62 to 1.63 Å. One In lies on a 4-fold site of Si, with 4 Si at 2.51 to 2.65 Å and 1 O at 2.93 Å. Those two atoms are 2.93 Å apart. Of the host's other atoms, these have drawn apart: Si–Si from 2.36 to 3.18 Å.", "relaxation_is_a_rough_one_from_an_extended_curve_in": "HSE06, DD-r²SCAN and r²SCAN", "relaxation_energy_eV": {"HSE06": 0.29, "DD-r²SCAN": 0.26, "HISS": 0.35, "r²SCAN": 0.17}, "phonon_energy_meV": {"HSE06": 22, "DD-r²SCAN": 23, "HISS": 23, "r²SCAN": 22}, "Huang_Rhys_factor": {"HSE06": 13.0, "DD-r²SCAN": 11.0, "HISS": 15.0, "r²SCAN": 7.9}}, {"charge": -1, "net_spin_μB": 0, "structure_in_HSE06": "One O lies between the sites, with 2 Si at 1.62 to 1.64 Å. One In lies on a 4-fold site of Si, with 4 Si at 2.49 to 2.52 Å. Those two atoms are 3.50 Å apart. Of the host's other atoms, these have drawn apart: Si–Si from 2.36 to 3.12 Å.", "relaxation_energy_eV": {"HSE06": 0.36, "DD-r²SCAN": 0.35, "HISS": 0.41, "r²SCAN": 0.3}, "phonon_energy_meV": {"HSE06": 25, "DD-r²SCAN": 26, "HISS": 26, "r²SCAN": 25}, "Huang_Rhys_factor": {"HSE06": 14.0, "DD-r²SCAN": 14.0, "HISS": 16.0, "r²SCAN": 12.0}}], "electron_capture": {"reaction": "In_Si–O_i(0) + e⁻ → In_Si–O_i(-1)", "centre": "neutral", "energy_released_eV": {"HSE06": 0.79, "DD-r²SCAN": 0.8, "HISS": 0.93, "r²SCAN": 0.6}, "barrier_rests_on_an_extended_curve_in": "r²SCAN", "barrier_on_the_curves_eV": {"HSE06": "not found, as too few points count", "DD-r²SCAN": "not found, as too few points count", "HISS": "not found, as too few points count", "r²SCAN": 2.23}, "Marcus's_barrier_eV": {"HSE06": 0.17, "DD-r²SCAN": 0.21, "HISS": 0.2, "r²SCAN": 0.14}, "emitted_light_eV": {"HSE06": 0.43, "DD-r²SCAN": 0.45, "HISS": 0.52, "r²SCAN": 0.3}, "its_width_at_0_K_eV": {"HSE06": 0.08, "DD-r²SCAN": 0.08, "HISS": 0.11, "r²SCAN": 0.06}, "absorbed_light_that_frees_the_carrier_eV": {"HISS": 1.27}, "direct_multiphonon_cross_section_at_300_K_cm²": {"r²SCAN": 2.2e-22}, "in_HSE06": {"coupling_eV_per_u½Å": 0.022, "coupling_taken_at": "In_Si–O_i(0)", "Sommerfeld_factor_at_300_K": 1.0}}, "hole_capture": {"reaction": "In_Si–O_i(-1) + h⁺ → In_Si–O_i(0)", "centre": "attractive", "energy_released_eV": {"HSE06": 0.35, "DD-r²SCAN": 0.35, "HISS": 0.49, "r²SCAN": 0.17}, "barrier_rests_on_an_extended_curve_in": "HSE06, DD-r²SCAN, HISS and r²SCAN", "barrier_on_the_curves_eV": {"HSE06": 0.02, "DD-r²SCAN": 0.05, "HISS": 0.07, "r²SCAN": 0.0}, "Marcus's_barrier_eV": {"HSE06": 0.0, "DD-r²SCAN": 0.0, "HISS": 0.01, "r²SCAN": 0.0}, "emitted_light_eV": {"HISS": 0.15}, "its_width_at_0_K_eV": {"HISS": 0.11}, "absorbed_light_that_frees_the_carrier_eV": {"HSE06": 0.71, "DD-r²SCAN": 0.69, "HISS": 0.9, "r²SCAN": 0.47}, "doubts_on_the_cross_section": "A value over 7.5e-14 cm² passes what s-wave scattering allows at 300 K, so it only shows that the capture is very fast.", "direct_multiphonon_cross_section_at_300_K_cm²": {"HSE06": 2.2e-13, "DD-r²SCAN": 1.1e-13, "HISS": 3.5e-14, "r²SCAN": 6e-13}, "its_range_among_the_hybrids_in_decades": 0.8, "in_HSE06": {"coupling_eV_per_u½Å": 0.012, "coupling_taken_at": "In_Si–O_i(0)", "Sommerfeld_factor_at_300_K": 6.9, "coefficient_at_300_K_cm³_per_s": 3.4e-06, "cross_section_cm²": {"150 K": 3.7e-13, "450 K": 1.5e-13}, "its_activation_energy_near_300_K_eV": -0.02}}, "agreement_between_methods": {"the_level_lies": {"in the gap's lower half": "HSE06, DD-r²SCAN, HISS and r²SCAN"}, "the_electron's_capture_is": {"inverted": "HSE06, DD-r²SCAN, HISS and r²SCAN"}, "the_hole's_capture_is": {"inverted": "HSE06, DD-r²SCAN and HISS", "not inverted": "r²SCAN"}, "range_of_λ_among_the_hybrids_as_percent_of_its_mean": 22}, "atoms_in_HSE06": {"orbital_that_takes_the_carrier": "By Löwdin's projections at x = 0.5 and one k-point, which can make like atoms differ, it has 22% on Si1 (mostly p), 19% on In1 (mostly p), 10% on Si5 (mostly p) and 6% on O1 (mostly p), and 9% on the half of the atoms that is furthest from the defect.", "bonds_and_near_distances_that_change_most_Å_from_0_to_-1": ["Si1–In1 2.650 → 2.493", "Si8–Si6 2.348 → 2.302", "Si8–Si9 2.348 → 2.321", "Si5–Si7 2.350 → 2.324", "Si6–Si2 2.349 → 2.324", "Si9–Si10 2.350 → 2.330"], "columns": "atom | place at x = 0, in Å from the defect's middle | move to x = 1, in Å | moments at x = 0 and 1, in μB", "nearest_atoms": ["In1 | 1.01 -1.01 -0.29 | -0.12 0.12 0.05 | 0.17 0.00", "O1 | -1.01 1.01 0.29 | -0.43 0.43 0.62 | 0.06 0.00", "Si1 | -0.31 0.32 1.57 | -0.05 0.05 -0.07 | 0.24 0.00", "Si2 | -2.03 2.03 -0.47 | -0.08 0.08 0.07 | 0.01 0.00", "Si3 | -0.64 -2.30 -1.67 | 0.04 -0.01 -0.01 | 0.01 0.00", "Si4 | 2.30 0.64 -1.67 | 0.01 -0.04 -0.01 | 0.01 0.00", "Si5 | 2.36 -2.36 1.36 | -0.03 0.03 -0.11 | 0.12 0.00", "Si6 | -3.26 3.26 1.12 | -0.13 0.13 -0.04 | 0.01 0.00", "Si7 | 3.60 -3.60 -0.20 | 0.01 -0.01 0.01 | 0.05 0.00", "Si8 | -4.62 4.62 -0.24 | -0.10 0.10 -0.02 | 0.00 0.00", "Si9 | -5.96 5.96 1.14 | -0.06 0.06 0.01 | 0.00 0.00", "Si10 | -7.32 7.32 -0.22 | -0.03 0.03 -0.01 | 0.00 0.00"]}, "curves_in_HSE06": {"columns": "x | Q in u½Å | the cell's energy in eV above its own minimum, of In_Si–O_i(0) | of In_Si–O_i(-1). Brackets mark a point that the curve leaves out, as one charge's electrons are changing their state there or before it, and a dash one that wasn't obtained.", "points": ["-1.10 | -5.00 | 2.553 | (3.293)", "-0.82 | -3.72 | 1.393 | 2.062", "-0.57 | -2.59 | 0.631 | 1.220", "-0.35 | -1.56 | 0.203 | 0.709", "0.00 | 0.00 | 0.000 | 0.355", "0.12 | 0.57 | 0.016 | 0.306", "0.25 | 1.13 | 0.054 | 0.272", "0.38 | 1.70 | 0.097 | 0.236", "0.50 | 2.27 | 0.136 | 0.191", "0.62 | 2.83 | 0.167 | 0.134", "0.75 | 3.40 | 0.195 | 0.073", "0.88 | 3.97 | 0.229 | 0.022", "1.00 | 4.53 | (0.268) | 0.000", "1.33 | 6.03 | (0.521) | 0.234", "1.51 | 6.87 | – | 0.621", "1.75 | 7.92 | – | 1.393", "2.01 | 9.09 | – | 2.551"]}, "host_crystal": {"primitive_cell_Å": ["0.0000 2.7221 -2.7221", "-2.7221 -2.7221 0.0000", "0.0000 2.7221 2.7221"], "supercell_matrix": [[-3, -6, -3], [-3, 0, 3], [-3, 0, -3]], "nearest_image_Å": 16.3, "means_over_directions_in_HSE06": {"optical_permittivity": 11.22, "static_permittivity": 11.2}, "masses_of_one_band_and_valley_in_HSE06": {"electron": {"density_of_states": 0.32, "harmonic_mean": 0.26}, "hole": {"density_of_states": 0.57, "harmonic_mean": 0.22}}}, "notes_on_the_results": {"notes_with_values_in_HSE06_unless_they_name_another_method": ["In the search for starts this pair at -1 lay above its separated parts at every Fermi level, so there it isn't bound, and would last only while they can't move.", "In HSE06, DD-r²SCAN, HISS and r²SCAN an atom moves by over 0.6 Å, so one straight vibration describes the change only roughly."]}, "run_times": ["HSE06 relaxation and search for lower electronic states in our DFT code, 3 runs (217 atoms): 47 to 56 s each on one H100.", "HSE06 in our DFT code: both charges' relaxations, the points of both curves, and the searches for lower electronic states (217 atoms): 653 s on one H100.", "HSE06 relaxation of the perfect supercell, and band edges in the primitive cell, in our DFT code (216 atoms): 22 s on one H200.", "HSE06 electron–phonon couplings with the band edges in our DFT code (217 atoms): 666 s on one H100.", "DD-r²SCAN in our DFT code: both charges' relaxations, the points of both curves, and the searches for lower electronic states (217 atoms): 1,040 s on one H100.", "DD-r²SCAN relaxation of the perfect supercell, and band edges in the primitive cell, in our DFT code (216 atoms): 25 s on one H200.", "HISS in our DFT code: both charges' relaxations, the points of both curves, and the searches for lower electronic states (217 atoms): 656 s on one H100.", "HISS relaxation of the perfect supercell, and band edges in the primitive cell, in our DFT code (216 atoms): 36 s on one H200.", "r²SCAN in our DFT code: both charges' relaxations, the points of both curves, and the searches for lower electronic states (217 atoms): 6,748 s on 32 vCPUs (Intel Xeon 6975P-C).", "r²SCAN relaxation of the perfect supercell, and band edges in the primitive cell, in our DFT code (216 atoms): 52 s on 32 vCPUs (AMD EPYC)."]}